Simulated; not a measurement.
{"formula": "BaSr4Ca5", "space_group": "P4/mmm", "property": "magnetic moments under pressure", "method": {"name": "r²SCAN, from cells of slightly less and more volume with the shape and atoms relaxed, at 0 K", "program": "dft", "known_error": "In our tests of r²SCAN on three strongly magnetic metals, the net moment's fall with pressure was within 12% of the measured one in two of them, but three times too small in YFe₂, and in 29 crystals whose d ln m/d ln V was 1 or more, another meta-GGA found no magnetic order in half, and typically differed by a factor of two in the rest."}, "caution": "Some of these results are doubtful; see the notes after them.", "values": {"log_moment_slope_with_log_volume": 1.26, "hydrostatic_bulk_modulus_GPa": 13.9}, "structure": {"cell": {"a": 4.161, "c": 29.238}, "sites": [["Ba", "1a", 0, 0, 0], ["Sr", "2g", 0, 0, 0.2048], ["Sr", "2g", 0, 0, 0.4014], ["Ca", "1d", 0.5, 0.5, 0.5], ["Ca", "2h", 0.5, 0.5, 0.1062], ["Ca", "2h", 0.5, 0.5, 0.303]], "relaxed_in": "r²SCAN", "starting_structure": "a calculated one from the Alexandria database"}, "ground_state": {"method": "r²SCAN", "program": "dft", "energy_above_hull_meV_per_atom": 32, "magnetic_order": "ferromagnetic", "kind_of_order_is_decided_in_this_method": false}, "notes_on_the_results": {"notes": ["With 2% less and more volume (steps of 0.02 in ln V), and the shape and atoms relaxed, in the same magnetic order, the pressure changes by +0.29 and −0.27 GPa, which is a bulk modulus of 13.9 GPa. Each 1% of volume changes a by 0.36% and c by 0.27%.", "The integral of the spin density's size, which is 0.17 μB per atom, changes by −2.60% when squeezed and by +2.45% when stretched, so d ln m/d ln V is 1.26. The net moment changes by −0.031 and +0.026 μB per formula unit.", "Its elastic constants didn't settle whether the structure is mechanically stable, and these results are for it with its symmetry kept.", "The remaining notes are on the crystal's structure and ground state.", "The magnetic order is undecided, since the lowest states are too close to rank with confidence. DFT often gives a metal weak moments that the real one lacks, so this one's may not be real."]}, "run_times": {"this_property": ["r²SCAN relaxation in a fixed cell, 7 runs (10 atoms, 196 k-points, spin-polarised): from 37 s (1 step) to 73 s (3 steps) on 16 vCPUs (AMD EPYC), summing to 5.5 min."]}}